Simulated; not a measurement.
{"formula": "Ag2CdSiTeS3", "space_group": "Cm", "property": "band gap's change with temperature", "method": {"name": "the non-adiabatic theory of Allen, Heine and Cardona, with r²SCAN's electrons and harmonic phonons from displaced atoms in a supercell", "program": "VASP 6.6.1, with our DFT code for the Born charges and the electronic permittivity; UPET 0.3.1 for the learned potentials; phonopy 4.13.0 to test the phonons; and our own scripts for the force constants, the longest polar waves and Fröhlich's estimate", "known_error": "In our tests on tetrahedral group IV, III–V and II–VI semiconductors, 12 slopes near 300 K were typically 12% off measurement, mostly too gentle, and 15 zero-point shifts 40% off (most against the values in Miglio et al., arXiv:2011.12765), mostly too large in size, but other crystals may err far more: in LiH the method missed nearly all of the gap's measured fall from 0 to 300 K."}, "notes": ["Each shift, and each change of the cell, is from the static crystal, whose atoms are at rest. A band edge's shift is positive upward in energy. The edges' wave vectors are the ground state's, and a real or warm crystal may order its valleys otherwise. Excitons, spin–orbit coupling and the phonons' anharmonicity are left out.", "The phonons were calculated in one supercell, of 64 atoms and with one wave vector for its electrons, and interpolated to a mesh of 16×16×12, with a correction for longer polar waves.", "A broadening of the levels by 20 meV leaves the polar phonons' part of the slope unsure by about 20%, and usually too steep.", "The interpolation has the atoms' dipoles but not their quadrupoles, which overstates the piezoelectric coupling to sound, and can steepen the gap's fall by a few hundredths of a meV/K.", "With Te, spin–orbit coupling can change an edge and its shift.", "The real gap of some compounds of Ag widens with warming. If this is such a crystal, even the slope's sign may be wrong. After our tests, and with our DFT code, this method gave PbTe +0.03 meV/K in all and −0.08 at a fixed lattice, against a measured +0.3 to +0.5 (quoted in arXiv:1809.02643).", "Fröhlich's binding, αħω, is what the field of the polar phonons alone would give a carrier at its band edge, and is only for comparison. Its mass is the square of the mean of √m over directions and over the edge's bands, a polar phonon's energy from the edge.", "A band edge's k is in the reciprocal vectors of the cell that is given.", "The remaining notes are on the crystal's structure and ground state.", "r²SCAN puts Cu's and Ag's filled d levels too high, so such a compound's gap is typically 0.6 to 1.1 eV too narrow, and can close."], "caution": "Some of these results are doubtful; see the notes after them.", "values": {"slope_at_300_K_meV_per_K": null, "zero_point_shift_meV": null, "shift_at_300_K_meV": null, "change_from_0_to_300_K_meV": null, "band_gap_at_300_K_in_r²SCAN_eV": null, "by_vibrations_at_a_fixed_lattice": {"slope_at_300_K_meV_per_K": -0.32, "zero_point_shift_meV": -74, "shift_at_300_K_meV": -141}, "valence_edge_at_a_fixed_lattice": {"at": "a point near k = (0.75, 0, −0.17)", "slope_at_300_K_meV_per_K": 0.15, "zero_point_shift_meV": 40, "shift_at_300_K_meV": 68}, "conduction_edge_at_a_fixed_lattice": {"at": "Γ", "slope_at_300_K_meV_per_K": -0.18, "zero_point_shift_meV": -33, "shift_at_300_K_meV": -73}, "frohlich_coupling": {"hole": 1.1, "electron": 0.5}, "frohlich_binding_meV": {"hole": 30, "electron": 14}, "frohlich_mass_m_e": {"hole": 0.93, "electron": 0.19}, "mean_electronic_permittivity": 6.7, "mean_static_permittivity": 10.0, "mean_polar_phonon_meV": 27, "mean_phonon_meV": 22, "rms_displacement_along_one_axis_pm": {"Si": {"0 K": 5.0, "300 K": 10.4}, "S": {"0 K": 5.5, "300 K": 12.6}, "Ag": {"0 K": 5.7, "300 K": 18.8}, "Cd": {"0 K": 4.9, "300 K": 14.6}, "Te": {"0 K": 4.2, "300 K": 13.1}}}, "structure": {"cell": {"a": 8.236, "b": 7.94, "c": 7.135, "beta": 123.92}, "sites": [["Ag", "4b", 0, 0.2085, 0], ["Cd", "2a", 0.4714, 0, 0.4702], ["Si", "2a", 0.9532, 0, 0.4617], ["Te", "2a", 0.3198, 0, 0.7367], ["S", "2a", 0.8454, 0, 0.6725], ["S", "4b", 0.3625, 0.2832, 0.2453]], "relaxed_in": "r²SCAN", "starting_structure": "a calculated one from the Open Quantum Materials Database"}, "ground_state": {"method": "r²SCAN", "program": "our DFT code", "energy_above_hull_meV_per_atom": 72, "band_gap_eV": 0.96, "band_gap_with_spin_orbit_eV": 0.95, "magnetic_order": "none"}, "notes_on_the_results": {"notes": ["The thermal expansion is left out, since in the learned potential PET-OMAD, which relaxes the structure in place of DFT, some modes change so steeply with strain that the approximation fails by 300 K, as it does near a soft mode or in a very anharmonic crystal.", "Taken at face value it gives a mean linear coefficient of 3.0 × 10⁻⁶/K.", "Without the expansion there are no totals, and the values at a fixed lattice aren't those of a real crystal.", "Halving that mesh moves the shifts at 0 and 300 K by 12 and 3 meV, and the slope by 0.06 meV/K.", "Ag moves so far that anharmonicity, which is left out, probably matters at 300 K.", "In VASP's runs for the vibrations, the gap between the wave vectors of the ground state's edges is 0.94 eV before any shift."]}, "run_times": {"this_property": ["Our DFT code, r²SCAN single point (8 atoms, 128 k-points): 16 s on 4 vCPUs (AMD EPYC).", "Our DFT code, r²SCAN DFPT permittivity and Born charges with their ground state (8 atoms, 128 k-points, 432-point k-mesh for the density and further k-points of its own for the field's response): 2.6 min on 16 vCPUs (Intel Xeon).", "The learned potential PET-OMAD, relaxation, and quasi-harmonic phonons in supercells (8-atom unit cell): 2.9 min on 4 vCPUs (AMD EPYC).", "Our DFT code, r²SCAN single point with band energies, 2 runs (8 atoms, 128 k-points, bands at 1 k-point): 16 to 19 s each on 4 vCPUs (AMD EPYC)."]}}